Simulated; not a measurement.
{"formula": "InAlSeS2", "space_group": "Cmc2_1", "property": "Seebeck coefficient against doping and temperature", "of": {"carriers": "holes"}, "method": {"name": "Boltzmann equation at a constant relaxation time, on HSE06's bands with spin–orbit coupling, as our own script fitted them to its levels and r²SCAN's", "program": "The DFT code and BoltzTraP2 26.3.1", "known_error": "In our only tests with gaps over 1 eV in r²SCAN, on three oxides and TiCoSb, whose gaps reach 2.2 eV, it fell short of all 14 measured coefficients, typically by a third. Our checks add no k-points between the lines that a note describes, so a value can occasionally be off by several times what they show, above all where many bands cross near an edge, as in a supercell."}, "notes": ["Each mass is that of one parabolic band with as many holes and the same conductivity or Seebeck coefficient.", "The values without an axis are for grains of all orientations side by side.", "While one sign of carrier conducts, the coefficient depends on how the relaxation time changes with energy, and not on its length. The second set of values has scattering in proportion to the density of states, which in doped crystals missed measurements by more, nearly always falling short, and sometimes had the wrong sign.", "Doping only moves the Fermi level in the static crystal's bands, which is crude at 10²¹ per cm³. Phonon drag and polarons are left out, and whether the crystal can be so doped or so heated isn't calculated.", "The remaining notes are on the crystal's structure and ground state.", "The gap in r²SCAN+rVV10 is typically 20 to 30% too narrow, by our tests."], "caution": "Some of these results are doubtful; see the notes after them.", "values": {"net_doping_per_cm3": [1e+18, 1e+19, 1e+20, 1e+21], "seebeck_coefficient_microvolt_per_K": {"300 K": [610, 413, 223, 74], "600 K": [707, 509, 314, 138], "900 K": [763, 565, 368, 181]}, "seebeck_coefficient_with_scattering_by_density_of_states_microvolt_per_K": {"300 K": [534, 338, 159, 23], "600 K": [635, 437, 243, 71], "900 K": [694, 495, 299, 115]}, "seebeck_coefficient_by_axis_microvolt_per_K": {"a": {"300 K": [615, 418, 227, 75], "600 K": [709, 511, 315, 138], "900 K": [768, 569, 372, 186]}, "b": {"300 K": [608, 411, 221, 71], "600 K": [704, 506, 310, 134], "900 K": [758, 560, 362, 175]}, "c": {"300 K": [610, 413, 224, 79], "600 K": [713, 515, 320, 147], "900 K": [770, 572, 375, 188]}}, "conductivity_over_relaxation_time_1e18_per_ohm_m_s": {"300 K": [0.028, 0.28, 2.7, 21], "600 K": [0.021, 0.21, 2.1, 17], "900 K": [0.017, 0.17, 1.6, 14]}, "conductivity_over_relaxation_time_by_axis_1e18_per_ohm_m_s": {"a": {"300 K": [0.02, 0.2, 1.9, 16], "600 K": [0.016, 0.16, 1.5, 13], "900 K": [0.012, 0.12, 1.2, 11]}, "b": {"300 K": [0.045, 0.45, 4.4, 33], "600 K": [0.035, 0.34, 3.4, 27], "900 K": [0.026, 0.26, 2.6, 22]}, "c": {"300 K": [0.018, 0.18, 1.7, 14], "600 K": [0.014, 0.14, 1.4, 12], "900 K": [0.011, 0.11, 1.1, 10]}}, "fermi_level_below_the_valence_band_top_eV": {"300 K": [-0.11, -0.05, 0.01, 0.13], "600 K": [-0.3, -0.18, -0.05, 0.1], "900 K": [-0.51, -0.33, -0.15, 0.05]}, "conductivity_mass_in_electron_masses": {"300 K": [1.0, 1.0, 1.1, 1.4], "600 K": [1.3, 1.3, 1.3, 1.6], "900 K": [1.7, 1.7, 1.7, 2.0]}, "seebeck_mass_in_electron_masses": {"300 K": [2.5, 2.5, 2.5, 2.6], "600 K": [2.6, 2.6, 2.6, 2.7], "900 K": [2.7, 2.7, 2.7, 2.7]}, "highest_power_factor_over_relaxation_time_1e10_W_per_m_K2_s": {"300 K": 15, "600 K": 34, "900 K": 47}, "doping_at_that_power_factor_per_cm3": {"300 K": 3e+20, "600 K": 7e+20, "900 K": 1e+21}, "seebeck_coefficient_at_that_power_factor_microvolt_per_K": {"300 K": 152, "600 K": 161, "900 K": 181}, "gap_of_these_bands_eV": 2.54}, "structure": {"cell": {"a": 3.845, "b": 19.583, "c": 6.201}, "sites": [["In", "4a", 0, 0.1683, 0], ["Al", "4a", 0, 0.3818, 0.0573], ["Se", "4a", 0, 0.0615, 0.7065], ["S", "4a", 0, 0.2799, 0.2392], ["S", "4a", 0, 0.3895, 0.7003]], "relaxed_in": "r²SCAN+rVV10", "starting_structure": "a calculated one, made by putting other elements into a structure from the Materials Project or the Crystallography Open Database and relaxing it with the learned potential PET-OMat"}, "ground_state": {"method": "r²SCAN+rVV10", "program": "dft", "energy_above_hull_meV_per_atom": 29, "magnetic_order": "none"}, "notes_on_the_results": {"notes": ["The bands are r²SCAN's, corrected by a fit to HSE06's own levels at 42 k-points. Near the edges the fit misses a point that is left out of it by about 3 meV, on average.", "The bands have a gap of 2.54 eV, against a gap of 2.11 eV in r²SCAN with spin–orbit coupling.", "Within 0.3 eV of their top, the valence bands have maxima at a point near k = (0.3, 0.99, 0) (2 valleys), at a point near k = (0.42, 0, 0.5) (2 valleys, 0.21 eV lower), at a point near k = (0.05, 0.01, 0.15) (one valley, in one spin–orbit branch, 0.22 eV lower), at a point near k = (0, 0, 0.22) (2 valleys, in one spin–orbit branch, 0.23 eV lower) and further off at other points. Here k is in the reciprocal axes of the conventional cell. Valleys with a barrier of under 15 meV between them count as one. Where the coupling parts the spins, a valley that is named for a point may lie beside it. Where two bands cross, the interpolation can make the crossing look like a valley.", "The sums count the calculated bands' states within 1.2 eV of the band edges, with BoltzTraP2's limit on the Fermi function's argument (fd._FD_XMAX) set to 60. For the second set, our script finds the mean squared velocity at each energy in bins of 0.005 meV, on up to eight randomly shifted k-meshes.", "BoltzTraP2 interpolated the bands from 544 k-points that symmetry leaves distinct, and misses further points near the edges by about 1 meV. The crystal's lattice planes lie up to 9.8 Å apart, so each k-point near a band edge was put on a line of 16 across the zone, at right angles to those planes. As a check, the sums were repeated with lines of half as many, and with a Fourier series that is smoother from one line to the next, each time with other random shifts. That changes the given tables of Seebeck coefficients and conductivities by 4% or less, with a coefficient's size taken as at least 86 μV/K and at most 500.", "The highest power factor is sought among the dopings of 10¹⁷ to 10²¹ per cm³ that give the coefficient the carriers' own sign, and leave the Fermi level within 0.5 eV of the gap. At 900 K it is still rising at one of those limits."]}, "run_times": {"this_property": ["r²SCAN single point, 2 runs (10 atoms): 10 s (40 k-points) and 18 s (200 k-points) on 4 vCPUs (AMD EPYC).", "r²SCAN single point with band energies, 2 runs (10 atoms, 40 k-points): 12 s (bands at 10 k-points) and 26 s (bands at 63 k-points) on 4 vCPUs (AMD EPYC).", "r²SCAN+SOC single point with band energies, 6 runs (10 atoms, 40 k-points): from 9 s (bands at 11 k-points) to 35 s (bands at 119 k-points) on 16 vCPUs, summing to 1.7 min.", "Gaussian-process model of a hybrid's correction to the bands, 3 runs: 1 to 2 s each on 4 vCPUs (Intel Xeon), summing to 5 s.", "HSE06+SOC single point with band energies, 2 runs (10 atoms, 36 k-points, light settings): 2.0 min (bands at 12 k-points) and 2.7 min (bands at 18 k-points) on 16 vCPUs.", "r²SCAN+SOC single point with band energies, 3 runs (10 atoms, 40 k-points): from 29 s to 31 s (both of those: bands at 126 k-points) on 16 vCPUs (Intel Xeon), summing to 91 s.", "BoltzTraP2, band interpolation and Boltzmann transport, 3 runs (10 atoms, 20 bands): from 20 s (370 irreducible k-points) to 26 s (544 irreducible k-points) on 4 vCPUs (AMD EPYC), summing to 70 s.", "BoltzTraP2, band interpolation and search for valleys (10 atoms, 20 bands, 171 irreducible k-points): 5 s on 4 vCPUs (AMD EPYC).", "Together these used 2.3 vCPU-hours."]}}